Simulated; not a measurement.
{"formula": "CuZrF6", "space_group": "I4/mmm", "property": "band gap", "method": {"name": "HSE06, without phonons or spin–orbit coupling", "program": "dft", "known_error": "In our tests on 44 magnetic insulators of 3d metals, HSE06 missed the measured gap, mostly an edge of absorption, by 0.7 eV on average, and was usually too wide."}, "notes": ["The least direct gap is taken within one spin.", "HSE06's band edges were sought on its k-mesh, at points where the ground state's bands lie at or near their edges, and where its own levels pointed to a narrower gap. So a place that symmetry doesn't fix is usually taken from those bands, and is only rough.", "Excitations within a partly filled d shell can absorb light far below this gap.", "Coordinates of k are in the reciprocal axes of the conventional cell.", "The remaining notes are on the crystal's structure and ground state.", "r²SCAN can choose the wrong magnetic order, or give one to a crystal that really has none."], "caution": "The crystal's structure or ground state is in some doubt; see the notes after the results.", "structure": {"cell": {"a": 5.584, "c": 8.371}, "sites": [["Cu", "2a", 0, 0, 0], ["Zr", "2b", 0, 0, 0.5], ["F", "4e", 0, 0, 0.2632], ["F", "8h", 0.2433, 0.2433, 0]], "relaxed_in": "r²SCAN", "starting_structure": "a calculated one from the Materials Project"}, "values": {"band_gap_eV": 4.42, "gap_type": "indirect", "valence_top_at": "zone-boundary point k = (0.5, 0, 0.5)", "conduction_bottom_at": "Γ", "least_direct_gap_eV": 4.54, "least_direct_gap_at": "near k = (0, 0, 0.55)", "sizes_of_the_largest_moments_within_atomic_spheres_μB": {"Cu": 0.86}}, "ground_state": {"method": "r²SCAN", "program": "dft", "energy_above_hull_meV_per_atom": 51, "band_gap_eV": 0.87, "magnetic_order": "ferromagnetic", "kind_of_order_is_decided_in_this_method": false}, "notes_on_the_results": {"notes": ["Both edges belong to the minority spin.", "The remaining notes are on the crystal's structure and ground state.", "The crystal's relaxation began in space group Fm-3m with 8 atoms in the primitive cell, and didn't keep that symmetry.", "Another structure of this formula, one from the Materials Project in space group P-1, lies 6 meV per atom below the crystal.", "The magnetic order is undecided, since the lowest states are too close to rank with confidence."]}, "run_times": {"this_property": ["HSE06 single point with band energies (8 atoms, 75 k-points, bands at 6 k-points, spin-polarised): 18 s on 16 vCPUs (AMD EPYC)."]}}